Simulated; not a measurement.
{"formula": "Cu2AgAu4", "space_group": "Pbam", "property": "relaxed structure and formation energy", "method": {"name": "r²SCAN", "program": "dft", "known_error": "On alloys and other crystals with few anions or none in our tests, it missed measured formation enthalpies by 0.05 eV per atom and volumes by 1.5% on average. Its competing phases and elements may have used any of our builds. Put on one zero, their energies agreed within 0.13 meV per atom in nine of ten, but about one magnetic run in fifty ended in another state."}, "notes": ["A learned potential took the relaxation's first steps, and DFT finished it. No distortion of lower symmetry was looked for, except any that an order of spins or orbitals brings, so the crystal may be unstable against one.", "The values with spin–orbit coupling rest on a further run, with no atom moved. All the others leave it out.", "The hull is built from a list of measured and predicted phases of these elements, in the same method. Most of those were relaxed by a learned potential and then loosely by DFT, which in a few left the potential's cell as it was.", "In our tests the cohesive energies of 22 transition metals missed by 0.4 eV per atom on average, and a compound carries its elements' errors in proportion.", "The states at the Fermi level are averaged over about 0.1 eV.", "A label such as Au1 counts that element's sites, in the structure's order.", "The formation energy is relative to fcc Cu, fcc Ag and fcc Au.", "Our list of phases has no other structure of this formula, so none was compared."], "values": {"formation_energy_eV_per_atom": 0.018, "energy_above_hull_meV_per_atom": 78, "cohesive_energy_eV_per_atom": 3.46, "band_gap_eV": 0.0, "states_at_fermi_level_per_eV_per_atom": 0.3, "unenhanced_sommerfeld_coefficient_mJ_per_K2_per_mol_of_atoms": 0.7, "density_g_per_cm3": 14.62, "volume_Å3_per_atom": 16.59, "magnetic_order": "none", "formation_energy_with_spin_orbit_eV_per_atom": 0.015, "band_gap_with_spin_orbit_eV": 0.0, "states_at_fermi_level_with_spin_orbit_per_eV_per_atom": 0.31, "dimensions_of_bonding": 3, "is_polar": false, "nearest_neighbours_Å": {"Cu–Au": 2.63, "Cu–Ag": 2.73}, "neighbours": {"Cu": "8 Au at 2.63 to 2.82 Å and 2 Ag at 2.73 Å", "Ag": "4 Cu at 2.73 Å and 8 Au (2 at 2.87, 4 at 2.88 and 2 at 3.25 Å)", "Au1": "4 Cu at 2.63 to 2.82 Å, 5 Au (1 at 2.79, 2 at 2.85 and 2 at 3.07 Å) and 2 Ag at 2.88 Å", "Au2": "4 Cu (2 at 2.63 and 2 at 2.81 Å), 6 Au (2 at 2.73, 2 at 2.85 and 2 at 3.07 Å) and 2 Ag at 2.87 and 3.25 Å"}, "shortest_distances_of_other_pairs_Å": {"Cu–Cu": 3.44}, "lowest_mixture_of_other_formulas": [{"formula": "Cu4AgAu5", "space_group": "P4/mmm", "share_of_atoms": 0.714, "formation_energy_eV_per_atom": -0.061, "structure_is_from": "Alexandria"}, {"formula": "AgAu3", "space_group": "Pm-3m", "share_of_atoms": 0.286, "formation_energy_eV_per_atom": -0.06, "structure_is_from": "the Materials Project"}], "energy_above_that_mixture_meV_per_atom": 78}, "structure": {"cell": {"a": 5.373, "b": 10.338, "c": 4.183}, "sites": [["Cu", "4g", 0.167, 0.1458, 0], ["Ag", "2b", 0, 0, 0.5], ["Au", "4g", 0.1822, 0.4041, 0], ["Au", "4h", 0.0786, 0.7258, 0.5]], "relaxed_in": "r²SCAN", "before_relaxation": {"source": "a calculated one from the Alexandria database", "space_group": "Pbam", "cell": {"a": 5.429, "b": 10.379, "c": 4.292}, "sites": [["Cu", "4g", 0.1657, 0.1452, 0], ["Ag", "2b", 0, 0, 0.5], ["Au", "4g", 0.1794, 0.4024, 0], ["Au", "4h", 0.0833, 0.7266, 0.5]]}}, "notes_on_the_results": {"notes": ["No lower state came from starting with parallel spins."]}, "run_times": {"relaxation_and_ground_state": ["The learned potential PET-MAD, first guess at the structure, which DFT may not use (14 atoms): 25 s on 4 vCPUs (Intel Xeon).", "r²SCAN single point, 2 runs (14 atoms): 22 s (168 k-points, light settings) and 25 s (48 k-points, spin-polarised) on 4 vCPUs (Intel Xeon).", "r²SCAN single point, 3 runs (14 atoms): from 14 s (168 k-points, spin-polarised, light settings) to 20 s (378 k-points) on 16 vCPUs (Intel Xeon), summing to 48 s.", "r²SCAN relaxation, 2 runs (14 atoms, 5 steps): 12 s (168 k-points) and 37 s (378 k-points) on 16 vCPUs (Intel Xeon).", "r²SCAN single point with band energies (14 atoms, 210 k-points, bands at 193 k-points): 36 s on 16 vCPUs (Intel Xeon).", "r²SCAN single point with density of states (14 atoms, 108 k-points, 864-point k-mesh for the density of states): 27 s on 16 vCPUs (Intel Xeon).", "r²SCAN+SOC single point with density of states (14 atoms, 108 k-points, 864-point k-mesh for the density of states): 93 s on 16 vCPUs (Intel Xeon).", "Together these used 72 vCPU-minutes."]}}